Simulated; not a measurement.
{"formula": "Sr3SeS2", "space_group": "Immm", "property": "Bader charges", "method": {"name": "r²SCAN+rVV10, with Bader's analysis of the density", "program": "our DFT code", "known_error": "In our tests on over 100 crystals, our DFT code's and VASP's mean charges of an element differed by 0.01 e in the median, and by about 0.3 e at most, in perchlorates, where our DFT code's match a calculation with all the electrons."}, "notes": ["A Bader charge is not an oxidation state: in a salt it's usually smaller, and in an alloy it also counts how the atoms share the space.", "Our own script averages the atoms' charges, and gives any maximum of the density on a bond between two like atoms of a non-metal or metalloid to those atoms.", "The remaining notes are on the crystal's structure and ground state.", "The gap in r²SCAN+rVV10 is typically 20 to 30% too narrow, by our tests."], "structure": {"cell": {"a": 4.304, "b": 6.098, "c": 12.926}, "sites": [["Sr", "2a", 0, 0, 0], ["Sr", "4i", 0, 0, 0.3279], ["Se", "2d", 0.5, 0, 0.5], ["S", "4j", 0.5, 0, 0.166]], "relaxed_in": "r²SCAN+rVV10", "starting_structure": "a calculated one from the Alexandria database"}, "values": {"mean_charges_e": {"Sr": 1.52, "Se": -1.49, "S": -1.53}, "mean_basin_volumes_Å3": {"Sr": 19.1, "Se": 39.7, "S": 36.3}}, "ground_state": {"method": "r²SCAN+rVV10", "program": "our DFT code", "energy_above_hull_meV_per_atom": 7, "magnetic_order": "none"}, "run_times": {"this_property": ["Our DFT code, r²SCAN+rVV10 single point with Bader charges (6 atoms, 240 k-points): 13 s on 4 vCPUs (AMD EPYC)."]}}